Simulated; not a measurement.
{"formula": "Y2Fe7", "space_group": "R-3m", "property": "electric field gradients and quadrupole couplings", "method": {"name": "r²SCAN", "program": "dft", "known_error": "In our tests on 74 crystals, none a known magnet or with a U, 83 quadrupole couplings lay typically 10% from the measured ones, but small ones can be far off, and in four salts with nearly degenerate d orbitals Fe's Mössbauer splittings were mostly 1.6 to 3 times too large."}, "notes": ["The gradients are for atoms at rest. Vzz is the tensor's principal value of largest size. A site's number counts its element's sites in the structure's order.", "The gradients are those of the magnetic state, whose order, uneven filling of the orbitals or slight distortion can give a site a gradient or an asymmetry that the structure's symmetry forbids. Where it makes a site's atoms differ, the largest is given.", "The remaining notes are on the crystal's structure and ground state.", "r²SCAN puts the magnetic metals Cr, Fe and Co too low in energy beside many of their compounds, so one that has been made can seem unstable, most of all where that element is among its competing phases.", "r²SCAN can give a metal moments that are too large, or that the real one lacks, and can choose the wrong order."], "caution": "Some of these results are doubtful; see the notes after them.", "values": {"sites": {"Y1": {"Vzz_1e21_V_per_m2": 1.1, "asymmetry": 0.0}, "Y2": {"Vzz_1e21_V_per_m2": 7.04, "asymmetry": 0.0}, "Fe1": {"Vzz_1e21_V_per_m2": -5.44, "asymmetry": 0.0, "Vzz_axis": "along c"}, "Fe2": {"Vzz_1e21_V_per_m2": -6.5, "asymmetry": 0.0, "Vzz_axis": "along c"}, "Fe3": {"Vzz_1e21_V_per_m2": -6.67, "asymmetry": 0.0, "Vzz_axis": "along c"}, "Fe4": {"Vzz_1e21_V_per_m2": -6.16, "asymmetry": 0.84, "Vzz_axis": "at right angles to c"}, "Fe5": {"Vzz_1e21_V_per_m2": -5.72, "asymmetry": 0.37, "Vzz_axis": "at 41° to its shortest bond (to Fe)"}}}, "structure": {"cell": {"a": 5.177, "c": 36.036}, "sites": [["Y", "6c", 0, 0, 0.3503], ["Y", "6c", 0, 0, 0.448], ["Fe", "3a", 0, 0, 0], ["Fe", "6c", 0, 0, 0.1125], ["Fe", "6c", 0, 0, 0.2214], ["Fe", "9d", 0.5, 0, 0.5], ["Fe", "18h", 0.1655, 0.8345, 0.9418]], "relaxed_in": "r²SCAN", "starting_structure": "a calculated one from the Alexandria database"}, "ground_state": {"method": "r²SCAN", "program": "dft", "energy_above_hull_meV_per_atom": 26, "magnetic_order": "ferrimagnetic"}, "notes_on_the_results": {"notes": ["By Löwdin's projections, Fe2's d orbitals hold 6.79 electrons, and dxy + dx²−y² − (dxz + dyz)/2 − dz² is −0.16, with z along the axis of Vzz; Fe3's d orbitals hold 6.80 electrons, and dxy + dx²−y² − (dxz + dyz)/2 − dz² is −0.15, with z along the axis of Vzz; Fe4's d orbitals hold 6.74 electrons, and dxy + dx²−y² − (dxz + dyz)/2 − dz² is −0.06, with z along the axis of Vzz. These counts move charge from anions to cations, so they compare only between sites with like neighbours, and to about 0.03 electron. A positive imbalance makes Vzz more positive, but uneven p orbitals, which aren't counted, often outweigh it.", "At Y1 and Y2, a coarser mesh of k-points may change the gradient by up to a quarter, or by 0.04 × 10²¹ V/m² where it is small.", "Where the asymmetry is near 1, Vzz's sign and axis say little."]}, "run_times": {"this_property": ["r²SCAN single point with electric field gradients, 2 runs (18 atoms, spin-polarised): 75 s (392 k-points) and 2.6 min (784 k-points) on 16 vCPUs (Intel Xeon).", "r²SCAN single point (18 atoms, 392 k-points, spin-polarised): 87 s on 16 vCPUs (Intel Xeon).", "Together these used 85 vCPU-minutes."]}}